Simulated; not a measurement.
{"formula": "Bi6Cr2O15", "space_group": "Ccc2", "property": "Bader charges", "method": {"name": "r²SCAN, with Bader's analysis of the density", "program": "our DFT code", "known_error": "In our tests on over 100 crystals, our DFT code's and VASP's mean charges of an element differed by 0.01 e in the median, and by about 0.3 e at most, in perchlorates, where our DFT code's match a calculation with all the electrons."}, "notes": ["Sites are numbered by element in the order of the structure's list, and are given only where an element's atoms differ by 0.05 e or more.", "A Bader charge is not an oxidation state: in a salt it's usually smaller, and in an alloy it also counts how the atoms share the space.", "Our own script averages the atoms' charges, and gives any maximum of the density on a bond between two like atoms of a non-metal or metalloid to those atoms.", "The values leave out spin–orbit coupling."], "values": {"mean_charges_e": {"Bi": 1.99, "Cr": 2.17, "O": -1.08}, "charges_of_unlike_sites_e": {"O1": -1.23, "O2": -1.22, "O3": -0.99, "O4": -0.89, "O5": -1.21, "O6": -0.96, "O7": -1.01, "O8": -1.24}, "mean_basin_volumes_Å3": {"Bi": 20.4, "Cr": 7.3, "O": 15.3}}, "structure": {"cell": {"a": 12.466, "b": 19.912, "c": 5.921}, "sites": [["Bi", "8d", 0.0993, 0.2015, -0.0005], ["Bi", "8d", 0.1081, 0.0642, 0.3989], ["Bi", "8d", 0.1817, 0.4326, 1], ["Cr", "8d", 0.131, 0.3378, 0.5285], ["O", "4a", 0, 0, 0.2231], ["O", "8d", 0.0104, 0.1568, 0.2768], ["O", "8d", 0.0493, 0.275, 0.5871], ["O", "8d", 0.0679, 0.4088, 0.5349], ["O", "8d", 0.1555, 0.097, 0.0517], ["O", "8d", 0.1867, 0.3279, 0.2794], ["O", "8d", 0.2245, 0.3408, 0.7301], ["O", "8d", 0.2478, 0.4982, 0.2642]], "relaxed_in": "r²SCAN", "starting_structure": "a calculated one from the Materials Project"}, "ground_state": {"method": "r²SCAN", "program": "our DFT code", "energy_above_hull_meV_per_atom": 0, "magnetic_order": "none"}, "notes_on_the_results": {"notes": ["The remaining notes are on the crystal's structure and ground state.", "Without spin–orbit coupling, a wide gap in r²SCAN of an oxide of Bi is typically within about 10% of the measured edge of absorption."]}, "run_times": {"this_property": ["Our DFT code, r²SCAN single point with Bader charges (46 atoms, 72 k-points): 55 s on 16 vCPUs (AMD EPYC)."]}}